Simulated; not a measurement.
{"property": "capture of carriers at a defect's level", "host": "zinc-blende GaAs", "formula": "GaAs", "space_group": "F-43m", "defect": "an interstitial Fe", "symbol": "Fe_i", "level": "(+2/+1)", "method": "Every value is calculated by DFT, and not measured, in our plane-wave PAW DFT code. Each is under its method's name: the screened hybrid HSE06; DD-r²SCAN, which is r²SCAN with a share of 1/ε∞ = 0.086 of unscreened exact exchange; the middle-range hybrid HISS; or plain r²SCAN, whose gap is too narrow. The cell has 216 sites, on r²SCAN's lattice, with one mean-value k-point and smooth cutoffs centred on 390 eV (HSE06 and HISS) and 510 eV (DD-r²SCAN and r²SCAN). The defect's runs and the band edges take large frozen cores for As. Each charge's start came from a search of many sites, shapes and spins in r²SCAN and HSE06. HSE06 relaxed those starts. To find two states that a downhill path joins, one charge's structure is then given the other charge and relaxed. Each method relaxed both states at those spins, and followed each along the line through the minima, with closed shells kept unpolarised. Lower electronic states were searched for at both minima's structures, and not at the other points. The points take a looser SCF tolerance than the default, which moved a test's energy by under 0.2 meV. Where the carrier leaves its orbital on the defect, the difference of the two curves is extended as a straight line. Levels have Kumagai and Oba's correction (Phys. Rev. B 89, 195205), and count from that method's own band edges. The ions beyond the cell are added, as a second vibration that a point charge displaces, to the relaxation energies, Huang–Rhys factors, light, barriers and cross-sections. Cross-sections follow Alkauskas, Yan and Van de Walle (Phys. Rev. B 90, 075202), on each method's anharmonic curves. All take HSE06's electron–phonon coupling with the bands within 26 meV of the edge, uncorrected for the cell's charge, and a point charge's Sommerfeld factor at HSE06's harmonic mean mass. That analysis is by our own code. There is no spin–orbit coupling, dispersion term, vibrational entropy or narrowing of the gap by vibrations.", "lab_check": {"result": "This kind missed most of the marks that were set before it was compared with measurements. Only its levels passed. The figures are HSE06's, mostly for Si, Ge and GaN, and no gate oxide or silicon nitride was checked.", "levels": "Passed in HSE06 and DD-r²SCAN, and missed in the other two. 55 of 57 were found, and missed by 0.13 eV on average (10% of the gap), and by up to 0.67. DD-r²SCAN's missed by 0.13, HISS's by 0.18 and r²SCAN's by 0.28. Differences within a host missed by 0.14 eV, which is 90% of their mean size, though those over 0.2 eV had the right sign in 93% of pairs. The only three in oxides (Ga₂O₃ and ZnO) were all about 0.4 eV too shallow (34 to 71% of their depth). HSE06's gaps of GaN and AlN are 8% too narrow, and the other hybrids' 5 to 16% too wide. Oxides' gaps may be further off.", "relaxation_energies": "Missed. 20 were too large by 0.17 eV on average (53% of the measured mean), as an offset and not a factor, and the other hybrids' were larger still. In GaN about 0.07 eV of that comes from how the measured ones are defined. Changes within a host were good to 28%, and those over 0.1 eV had the right sign in 96% of pairs. Ten phonon energies were 37% too low, largely as they leave out the ions beyond the cell.", "light": "Missed. All 16 energies were too low, by 0.45 eV on average (17%; DD-r²SCAN's missed by 12% and HISS's by 11%) and by up to 1.3 in ZnO, though changes over 0.2 eV within a host all had the right sign. Ten widths in GaN were within 11% on average, but their order was unreliable.", "cross_sections": "Missed badly. 30 of 44 got a value. The 16 that release under three times their relaxation energy were off by a median factor of 10, and by up to 10⁵. The other 14 were off by a median factor of about 6,000, and by up to 10¹⁰ or more, nearly all too low, as were all 7 at attractive centres.", "barriers": "Missed. The cross-sections' own had a value for only 11, which missed by 0.02 eV on average, or as much as their size. Of the 16 classical barriers on the curves, 8 were under 0.1 eV, and the rest were 0.12 to 2.3 eV. So a high barrier or a small cross-section here doesn't show that the real capture is slow."}, "known_error": "A random sample, of 69 levels of 25 defects, was repeated in HSE06 in a cell about twice as large, at one k-point. In gaps over 2 eV the levels moved by 0.3% of the gap on average, the relaxation energies by 1.5% of their mean and the barriers by 5% of theirs. In narrower gaps those were 1.3%, 7% and 27%, the last mostly in a few cases. Cross-sections typically moved under twofold, but at worst by over 10⁵ (in Ge). By the later, fuller set of those repeats, about one in nine distances between the minima, and one in seven Huang–Rhys factors, moved by 10% or more. Searching 26 crossings in all coordinates changed their barriers by about 20% of their mean, and lowered 5 by over 0.1 eV. In a small cell, VASP's HSE06 repeated 172 sums of the two relaxation energies to 0.3% of their mean in the wider gaps, and to 0.5% in the narrower. In one more it ended in another electronic state, and was 55% higher. A barrier that rests on an extended curve is rough. Searching 47 defects again, with three times the random moves, found a state that was over 0.1 eV lower at 5 of their 154 stable charges (3%), all in oxides.", "definitions": "Q is the mass-weighted distance along the straight line from the higher charge's minimum (x = 0) to the lower's (x = 1). A charge's relaxation energy is its energy at the other's structure above its own minimum. Its phonon energy is from the cell's curvature along Q about that minimum, and its Huang–Rhys factor counts the phonons in its relaxation. A barrier on the curves is the least classical energy at which the two states meet, with the carrier at its band's edge. Tunnelling or a crossing off the line can make a real activation energy far lower, and a repulsive centre's field adds to it. Marcus's is (released − λ)²/4λ, for the mean relaxation energy λ, where the two are within twofold. A capture is inverted if it releases more than the final charge's relaxation energy. Light's energies are vertical ones, between the level and that band's edge. They're given where they lie in the gap and both charges keep the carrier on the defect, and don't show that it glows. A width is at half height, for a Gaussian. It takes one vibration along the line for all those in the cell, and so is narrower than they would give wherever soft and stiff ones both take part. A cross-section is for direct capture by many phonons alone, into one final structure, and is the coefficient over √(3kT/m), with the density-of-states mass. It leaves out capture through excited or hydrogen-like states, other vibrations, Auger capture and light, so a real one can be far larger. The carrier is taken to be in its band, though many oxides trap holes by themselves. A host's atom between the sites, with an empty site beside it, has sometimes just swung aside by about 1 Å, with its bonds whole. A small v is a vacancy.", "notes_with_values_in_HSE06_unless_they_name_another_method": ["Some of these results are doubtful; see the notes after them."], "band_gap_eV": {"HSE06": 1.35, "DD-r²SCAN": 1.35, "HISS": 1.72, "r²SCAN": 0.96}, "level_above_valence_band_eV": {"HSE06": 0.35, "DD-r²SCAN": 0.32, "HISS": 0.42, "r²SCAN": 0.16}, "distance_between_the_minima_u½Å": {"HSE06": 2.09, "DD-r²SCAN": 2.3, "HISS": 2.01, "r²SCAN": 2.31}, "longest_move_of_an_atom_Å": {"HSE06": 0.12, "DD-r²SCAN": 0.16, "HISS": 0.13, "r²SCAN": 0.16}, "part_of_each_relaxation_energy_from_ions_beyond_the_cell_eV": 0.01, "states": [{"charge": 2, "net_spin_μB": 4, "structure_in_HSE06": "One Fe lies between the sites, with 4 As at 2.48 to 2.61 Å and 6 Ga at 2.86 to 3.00 Å.", "relaxation_energy_eV": {"HSE06": 0.15, "DD-r²SCAN": 0.16, "HISS": 0.15, "r²SCAN": 0.14}, "phonon_energy_meV": {"HSE06": 16, "DD-r²SCAN": 15, "HISS": 17, "r²SCAN": 14}, "Huang_Rhys_factor": {"HSE06": 8.9, "DD-r²SCAN": 9.8, "HISS": 8.6, "r²SCAN": 9.2}}, {"charge": 1, "net_spin_μB": 3, "structure_in_HSE06": "One Fe lies between the sites, with 4 As at 2.49 to 2.56 Å and 6 Ga at 2.85 to 2.93 Å.", "relaxation_energy_eV": {"HSE06": 0.15, "DD-r²SCAN": 0.15, "HISS": 0.16, "r²SCAN": 0.14}, "phonon_energy_meV": {"HSE06": 16, "DD-r²SCAN": 15, "HISS": 18, "r²SCAN": 14}, "Huang_Rhys_factor": {"HSE06": 8.6, "DD-r²SCAN": 9.4, "HISS": 8.6, "r²SCAN": 9.0}}], "electron_capture": {"reaction": "Fe_i(+2) + e⁻ → Fe_i(+1)", "centre": "attractive", "energy_released_eV": {"HSE06": 1.01, "DD-r²SCAN": 1.02, "HISS": 1.3, "r²SCAN": 0.8}, "barrier_rests_on_an_extended_curve_in": "HSE06, DD-r²SCAN, HISS and r²SCAN", "barrier_on_the_curves_eV": {"HSE06": 1.19, "DD-r²SCAN": 1.24, "HISS": 1.85, "r²SCAN": 0.85}, "Marcus's_barrier_eV": {"HSE06": 1.22, "DD-r²SCAN": 1.23, "HISS": 2.07, "r²SCAN": 0.8}, "emitted_light_eV": {"HSE06": 0.86, "DD-r²SCAN": 0.87, "HISS": 1.14, "r²SCAN": 0.67}, "its_width_at_0_K_eV": {"HSE06": 0.12, "DD-r²SCAN": 0.12, "HISS": 0.13, "r²SCAN": 0.11}, "absorbed_light_that_frees_the_carrier_eV": {"HSE06": 1.16, "DD-r²SCAN": 1.18, "HISS": 1.45, "r²SCAN": 0.94}, "doubts_on_the_cross_section": "In HSE06 the capture releases over three times its relaxation energy, where one vibration gives far too little, and other routes usually take over. The coupling is that of one of several orbitals of nearly the same energy, so the carrier's own may differ. An attractive centre often captures much faster through its hydrogen-like states.", "direct_multiphonon_cross_section_at_300_K_cm²": {"HSE06": "under 1e-24", "DD-r²SCAN": "under 1e-24", "HISS": "under 1e-24", "r²SCAN": "under 1e-24"}, "in_HSE06": {"coupling_eV_per_u½Å": 0.0, "coupling_taken_at": "Fe_i(+1)", "Sommerfeld_factor_at_300_K": 5.9}}, "hole_capture": {"reaction": "Fe_i(+1) + h⁺ → Fe_i(+2)", "centre": "repulsive", "energy_released_eV": {"HSE06": 0.35, "DD-r²SCAN": 0.32, "HISS": 0.42, "r²SCAN": 0.16}, "barrier_rests_on_an_extended_curve_in": "HSE06, DD-r²SCAN, HISS and r²SCAN", "barrier_on_the_curves_eV": {"HSE06": 0.07, "DD-r²SCAN": 0.05, "HISS": 0.13, "r²SCAN": 0.0}, "Marcus's_barrier_eV": {"HSE06": 0.06, "DD-r²SCAN": 0.05, "HISS": 0.11, "r²SCAN": 0.0}, "emitted_light_eV": {"HSE06": 0.2, "DD-r²SCAN": 0.17, "HISS": 0.27}, "its_width_at_0_K_eV": {"HSE06": 0.12, "DD-r²SCAN": 0.12, "HISS": 0.12}, "absorbed_light_that_frees_the_carrier_eV": {"HSE06": 0.49, "DD-r²SCAN": 0.47, "HISS": 0.58, "r²SCAN": 0.29}, "doubts_on_the_cross_section": "The coupling is that of one of several orbitals of nearly the same energy, so the carrier's own may differ.", "direct_multiphonon_cross_section_at_300_K_cm²": {"HSE06": 2.2e-17, "DD-r²SCAN": 4.5e-17, "HISS": 3.8e-18, "r²SCAN": 1.5e-16}, "its_range_among_the_hybrids_in_decades": 1.1, "in_HSE06": {"coupling_eV_per_u½Å": 0.0037, "coupling_taken_at": "Fe_i(+2)", "Sommerfeld_factor_at_300_K": 0.13, "coefficient_at_300_K_cm³_per_s": 3.3e-10, "cross_section_cm²": {"150 K": 3.7e-18, "450 K": 4.6e-17}, "its_activation_energy_near_300_K_eV": 0.06}}, "agreement_between_methods": {"the_level_lies": {"in the gap's lower half": "HSE06, DD-r²SCAN, HISS and r²SCAN"}, "the_lower_barrier_on_the_curves_is": {"the hole's": "HSE06, DD-r²SCAN, HISS and r²SCAN"}, "the_electron's_capture_is": {"inverted": "HSE06, DD-r²SCAN, HISS and r²SCAN"}, "the_hole's_capture_is": {"inverted": "HSE06, DD-r²SCAN, HISS and r²SCAN"}, "range_of_λ_among_the_hybrids_as_percent_of_its_mean": 5}, "atoms_in_HSE06": {"orbital_that_takes_the_carrier": "By Löwdin's projections at x = 0.5 and one k-point, which can make like atoms differ, it has 69% on Fe1 (mostly d), and 3% on the half of the atoms that is furthest from the defect.", "bonds_and_near_distances_that_change_most_Å_from_+2_to_+1": ["Ga5–Fe1 3.001 → 2.845", "As4–Fe1 2.608 → 2.495", "As2–Fe1 2.478 → 2.564", "Ga4–Fe1 3.001 → 2.923", "Ga6–Fe1 3.001 → 2.923", "As2–Ga7 2.544 → 2.476"], "columns": "atom | place at x = 0, in Å from the defect's middle | move to x = 1, in Å | moments at x = 0 and 1, in μB | Bader charges likewise", "nearest_atoms": ["Fe1 | 0.00 0.00 0.00 | 0.06 -0.09 0.06 | 3.32 2.77 | 0.77 0.49", "As1 | 1.54 1.37 -1.37 | -0.02 0.01 0.02 | 0.09 0.05 | -0.90 -0.87", "As2 | -1.37 -1.54 -1.37 | -0.05 -0.02 -0.05 | 0.09 0.00 | -0.90 -0.88", "As3 | -1.37 1.37 1.54 | 0.02 0.01 -0.02 | 0.09 0.05 | -0.90 -0.87", "As4 | 1.51 -1.51 1.51 | 0.01 0.02 0.01 | 0.06 0.06 | -0.88 -0.87", "Ga1 | -2.86 -0.07 0.07 | 0.07 -0.03 -0.02 | 0.02 0.00 | 0.77 0.78", "Ga2 | 0.07 2.86 0.07 | 0.01 -0.02 0.01 | 0.02 0.00 | 0.77 0.78", "Ga3 | 0.07 -0.07 -2.86 | -0.02 -0.03 0.07 | 0.02 0.00 | 0.77 0.78", "Ga4 | 3.00 -0.07 0.07 | -0.02 0.02 0.00 | 0.01 0.00 | 0.78 0.78", "Ga5 | 0.07 -3.00 0.07 | -0.03 0.07 -0.03 | 0.01 0.00 | 0.78 0.78", "Ga6 | 0.07 -0.07 3.00 | 0.00 0.02 -0.02 | 0.01 0.00 | 0.78 0.78", "Ga7 | -2.86 -2.98 -2.85 | 0.00 -0.01 0.00 | 0.02 0.01 | 0.82 0.83"]}, "curves_in_HSE06": {"columns": "x | Q in u½Å | the cell's energy in eV above its own minimum, of Fe_i(+2) | of Fe_i(+1). Brackets mark a point that the curve leaves out, as one charge's electrons are changing their state there or before it, and a dash one that wasn't obtained.", "points": ["-4.71 | -9.86 | 2.568 | –", "-3.36 | -7.03 | 1.378 | –", "-2.14 | -4.49 | 0.587 | –", "-1.02 | -2.13 | 0.137 | (0.434)", "0.00 | 0.00 | 0.000 | 0.134", "0.25 | 0.52 | 0.008 | 0.076", "0.50 | 1.05 | 0.034 | 0.034", "0.75 | 1.57 | 0.076 | 0.009", "1.00 | 2.09 | 0.135 | 0.000", "2.00 | 4.19 | (0.527) | 0.150", "2.98 | 6.24 | – | 0.622", "3.91 | 8.19 | – | 1.431", "4.81 | 10.08 | – | 2.641"]}, "host_crystal": {"primitive_cell_Å": ["2.8340 -2.8341 0.0000", "-2.8340 0.0000 -2.8340", "2.8340 2.8341 0.0000"], "supercell_matrix": [[3, 6, 3], [3, 0, 3], [3, 0, -3]], "nearest_image_Å": 17, "means_over_directions_in_r²SCAN": {"optical_permittivity": 11.67, "static_permittivity": 13.6, "mean_longitudinal_optical_phonon_meV": 36}, "masses_of_one_band_and_valley_in_HSE06": {"electron": {"density_of_states": 0.061, "harmonic_mean": 0.061}, "hole": {"density_of_states": 0.58, "harmonic_mean": 0.13}}}, "notes_on_the_results": {"notes_with_values_in_HSE06_unless_they_name_another_method": ["This Fe_i(+1) lies 0.15 eV above the lowest that was found at that charge, and so is metastable. The level between the two charges' lowest states is at 0.19 eV from the valence band's edge.", "In this host bonds that should be equal can come out slightly unequal. "]}, "run_times": ["HSE06 relaxation and search for lower electronic states in our DFT code, 4 runs (217 atoms): 111 to 315 s each on one H100.", "HSE06 in our DFT code: both charges' relaxations, the points of both curves, and the searches for lower electronic states (217 atoms): 896 s on one H100.", "HSE06 relaxation of the perfect supercell, and band edges in the primitive cell, in our DFT code (216 atoms): 14 s on one H200.", "HSE06 electron–phonon couplings with the band edges in our DFT code (217 atoms): 608 s on one H100.", "DD-r²SCAN in our DFT code: both charges' relaxations, the points of both curves, and the searches for lower electronic states (217 atoms): 1,322 s on one H100.", "DD-r²SCAN relaxation of the perfect supercell, and band edges in the primitive cell, in our DFT code (216 atoms): 17 s on one H100.", "HISS in our DFT code: both charges' relaxations, the points of both curves, and the searches for lower electronic states (217 atoms): 1,059 s on one H100.", "HISS relaxation of the perfect supercell, and band edges in the primitive cell, in our DFT code (216 atoms): 31 s on one H200.", "r²SCAN in our DFT code: both charges' relaxations, the points of both curves, and the searches for lower electronic states (217 atoms): 7,362 s on 32 vCPUs (Intel Xeon).", "r²SCAN relaxation of the perfect supercell, and band edges in the primitive cell, in our DFT code (216 atoms): 69 s on 32 vCPUs (AMD EPYC 9755)."]}